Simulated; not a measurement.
{"formula": "Rh3Te8", "space_group": "R-3", "property": "phonon-limited electrical resistivity", "method": {"name": "Harmonic phonons and their coupling to the electrons by linear response in r²SCAN, without spin–orbit coupling, and then the Boltzmann equation, whose result our own script scales to the converged plasma energy", "program": "dft", "known_error": "In our tests it gave 0.35 to 1.6 times the measured resistivities of 37 compounds, and typically 0.85 times."}, "notes": ["The mesh of phonons stands for a supercell 11 Å wide. The electrons' smearing of 0.4 eV, with which the phonons were calculated, can hide a weak charge-density wave. For the sums over the Fermi surface, the phonons and their coupling were interpolated onto a much denser mesh.", "The resistivity that is given without an axis is the inverse of the conductivity's mean over directions, the mean free path is a mean too, and the plasma energy a root mean square.", "The wire is a square one along the best of three directions at right angles, whose walls scatter every electron diffusely. Wires in other directions may differ: in our two tests on cubic metals, they gave up to 7% more in NiAl, and about twice as much in ReO₃.", "In our tests on 20 superconductors, λ in r²SCAN was typically 1.5 times the value inferred from experiment."], "structure": {"cell": {"a": 9.197, "c": 11.039}, "sites": [["Rh", "9d", 0.5, 0, 0.5], ["Te", "6c", 0, 0, 0.131], ["Te", "18f", -0.0009, 0.2509, 0.3773]], "relaxed_in": "r²SCAN+rVV10", "starting_structure": "a calculated one from the Materials Project"}, "values": {"resistivity_300K_microohm_cm": 59, "resistivity_by_axis_300K_microohm_cm": {"a": 44, "c": 180}, "resistivity_rise_300K_percent_per_K": 0.35, "resistivity_77K_microohm_cm": 11, "resistivity_of_8nm_wire_along_best_of_three_axes_300K_microohm_cm": 76, "current_weighted_mean_free_path_300K_nm": 9.7, "drude_lifetime_300K_fs": 15, "electronic_thermal_conductivity_by_wiedemann_franz_300K_W_per_m_K": 12, "plasma_energy_eV": 2.4, "plasma_energy_by_axis_eV": {"a": 2.7, "c": 1.4}, "root_mean_square_fermi_speed_1e6_m_per_s": 0.42, "states_of_both_spins_at_fermi_level_per_eV_per_atom": 0.31, "electron_phonon_coupling_lambda": 0.35, "transport_electron_phonon_coupling": 0.36, "phonon_energy_below_which_half_of_the_transport_coupling_lies_meV": 13, "phonon_energy_below_which_half_of_the_resistivity_at_77K_lies_meV": 11}, "ground_state": {"method": "r²SCAN+rVV10", "program": "dft", "energy_above_hull_meV_per_atom": 0, "magnetic_order": "none"}, "notes_on_the_results": {"notes": ["The values aren't for the structure given, but for the one to which it relaxes again in r²SCAN without dispersion forces, where its volume is 2.1% larger.", "In μΩ cm, the resistivity is 1207 times the transport coupling, λ_tr, over the square of the plasma energy in eV, times 0.97 for how fully 300 K excites the phonons, and times 0.79 for the rest: the current favours the states that scatter least, and the bands change within kT of the Fermi level. The rise with temperature and the value at 77 K are by Ziman's formula, which at 77 K lay 10 to 80% above the full Boltzmann equation in our tests.", "The mean free path isn't scaled to the converged plasma energy, and its convergence with the mesh for the Fermi surface wasn't checked. With an eighth of the points on the mesh for the Fermi surface, the resistivity comes out within 1%, and changes by up to 3% along single directions, and the wire's differs by under 1%. The full mesh's density of states is within 3% of the converged one. The phonons' own mesh wasn't refined. At q = (0, 1, 0.5) and q = (0.5, 0, 0.5) in the reciprocal axes of the cell that is given, where a distortion would double the primitive cell, the phonons are merely interpolated, so an instability there could be missed."]}, "run_times": {"this_property": ["r²SCAN single point, 2 runs (11 atoms): 6 s (32 k-points) and 17 s (324 k-points) on 4 vCPUs.", "r²SCAN relaxation (11 atoms, 128 k-points, 6 steps): 27 s on 4 vCPUs (Intel Xeon 6975P-C).", "r²SCAN DFPT electron–phonon coupling with its ground state, Boltzmann resistivity and Eliashberg equations (11 atoms, 108 k-points, 4-point q-mesh, 2,048-point fine k- and q-mesh): 48 min on 60 vCPUs (Intel Xeon).", "Together these used 48 vCPU-hours."]}}